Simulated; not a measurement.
{"formula": "CsMn(SeO4)2", "space_group": "C2/m", "property": "refractive index and optical absorption", "method": {"name": "r²SCAN by independent particles, moved to HSE06's gap, without excitons, local fields, phonons or spin–orbit coupling", "program": "dft", "known_error": "We have no test on magnets, and in our tests on 54 other crystals with direct gaps over 1.2 eV, it missed the refractive index measured below the gap by 3% on average."}, "notes": ["The onsets share the error of HSE06's gap. In our tests on 44 magnetic insulators of 3d metals, HSE06 missed the measured gap, mostly an edge of absorption, by 0.7 eV on average, and was usually too wide.", "The remaining notes are on the crystal's structure and ground state.", "r²SCAN can choose the wrong magnetic order, or give one to a crystal that really has none."], "caution": "Some of these results are doubtful; see the notes after them.", "values": {"refractive_index_at_long_wavelengths": 1.72, "electronic_permittivity": 2.96, "refractive_index_at_589_nm": 1.75, "refractive_index_at_589_nm_by_polarisation": {"nearly perpendicular to the bc plane": 1.71, "along b": 1.77, "at 10° from c": 1.77}, "birefringence_at_long_wavelengths": 0.057, "birefringence_at_589_nm": 0.062, "abbe_number": 30, "onset_of_direct_absorption_at_1_per_μm_eV": 4.37, "onset_above_band_gap_eV": 1.55, "onset_of_direct_absorption_at_10_per_μm_eV": 4.41, "direct_absorption_at_589_nm_per_μm": 0, "efficiency_of_an_ideal_solar_cell_0.5_μm_thick_by_direct_absorption_percent": 0.1}, "structure": {"cell": {"a": 8.845, "b": 5.344, "c": 8.699, "beta": 93.29}, "sites": [["Cs", "2a", 0, 0, 0], ["Mn", "2c", 0, 0, 0.5], ["Se", "4i", 0.3721, 0, 0.6752], ["O", "4i", 0.2402, 0, 0.5377], ["O", "4i", 0.3186, 0, 0.8499], ["O", "8j", 0.014, 0.2502, 0.3401]], "relaxed_in": "r²SCAN", "starting_structure": "a calculated one, made by putting other elements into a structure from the Materials Project or the Crystallography Open Database and relaxing it with the learned potential PET-OMat"}, "ground_state": {"method": "r²SCAN", "program": "dft", "energy_above_hull_meV_per_atom": 30, "magnetic_order": "antiferromagnetic"}, "notes_on_the_results": {"notes": ["Every transition is moved up by 1.91 eV, which makes the least direct gap 2.81 eV, as in HSE06. That is also its band gap.", "The transition across r²SCAN's least direct gap is forbidden or nearly so: its Kane energy 2|p|²/m is under 0.01 eV. No transition at that point up to 3.0 eV higher has a mean Kane energy of 1 eV.", "Direct absorption that is under 1 per μm, but can still matter in a thick piece, begins at the least direct gap of 2.81 eV.", "The polarisations' onsets lie close together: their spread, from where one reaches 1 per μm to where all do, is 0.03 eV.", "Up to 10 eV, the mean ε₂, smoothed by 0.1 eV, has peaks of 1.1 at 4.7 eV, 1.5 at 5.9 eV, 2.1 at 6.6 eV and 2.3 at 8.4 eV.", "Sunlight (AM1.5G) offers 3.0 mA/cm² above the band gap of 2.81 eV, of which a film 500 nm thick on a mirror, with no reflection at its front, absorbs 0.1. With only the radiative loss of a perfect absorber with that gap, a film's efficiency would be 0.1%. That is as uncertain as the absorption near the edge.", "The shift exceeds the gap that it corrects, so the strength of the absorption near the edge is uncertain. Where that absorption is strong, the index is uncertain too, even at long wavelengths. In a magnet one shift for all transitions is crude, and those within an ion's own shell, which colour many such crystals, are missing.", "The remaining notes are on the crystal's structure and ground state.", "In rougher runs, whose k-points may differ, another magnetic order lies only 0.4 meV per Mn above the one that is given, and has a gap in r²SCAN that is about 0.3 eV wider.", "Without a U, the gap in r²SCAN of a compound with moments on an open d shell can be several times too narrow."]}, "run_times": {"this_property": ["HSE06 single point with band energies (24 atoms, 16 k-points, bands at 3 k-points, spin-polarised): 46 s on 16 vCPUs (Intel Xeon).", "r²SCAN single point with independent-particle optics (24 atoms, 120 k-points, 197 bands, k·p interpolation between the k-points, spin-polarised): 69 s on 16 vCPUs (AMD EPYC).", "r²SCAN single point with independent-particle optics (24 atoms, 120 k-points, 1 k-point for the optics, 43 empty bands, spin-polarised): 28 s on 16 vCPUs (AMD EPYC).", "Together these used 38 vCPU-minutes."]}}